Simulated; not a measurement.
{"formula": "CsI", "space_group": "Pm-3m", "property": "surface energy and band edges", "of": {"face": "(1 0 0)", "termination": "half a plane of I, with Cs at 2.27 Å beneath it as cut"}, "method": {"name": "r²SCAN+rVV10 on a slab, with HSE06 for the band edges that are marked so", "program": "dft", "known_error": "In our tests on ten faces, ionisation energies were on average 0.4 eV off in HSE06 and 0.8 in r²SCAN, and up to 1.1 and 1.7 too low (MgO), and seven faces' affinities 0.3 and 0.4 eV off on average, and up to 0.9 and 1.2; the surface energy is untested."}, "notes": ["The band edges are the crystal's own, and leave out the face's states in the gap.", "The cut leaves half of one plane on each side, and a face that ends in a whole plane can have very different values.", "The cut breaks 19.4 Cs–I (3.93 Å) bonds per nm², for the two new faces together.", "The slab is bare and stoichiometric. A learned potential (PET-OMat) chose its cut and starting positions, from which r²SCAN+rVV10 relaxed it, with its middle held. A reconstruction may have been missed.", "The remaining notes are on the crystal's structure and ground state.", "The gap of a halide in r²SCAN+rVV10 is typically 25 to 35% too narrow, by our tests.", "With spin–orbit coupling a gap in r²SCAN+rVV10 is usually too narrow, so it needn't be nearer the real one than the gap without."], "caution": "The crystal's structure or ground state is in some doubt; see the notes after the results.", "structure": {"cell": {"a": 4.536}, "sites": [["Cs", "1a", 0, 0, 0], ["I", "1b", 0.5, 0.5, 0.5]], "relaxed_in": "r²SCAN+rVV10", "starting_structure": "a measured one from the Crystallography Open Database", "slab": {"atoms": 20, "thickness_A": 22.7, "surface_cell": {"a": 6.42, "b": 6.42, "gamma": 90.0}}}, "values": {"surface_energy_J_per_m2": 0.34, "ionisation_energy_eV": 7.06, "electron_affinity_eV": 2.54, "ionisation_energy_hse06_eV": 7.41, "electron_affinity_hse06_eV": 2.45, "gap_at_face_eV": 3.9, "filled_surface_states_above_valence_top_eV": 0.49, "empty_surface_states_below_conduction_bottom_eV": 0.13, "tensile_surface_stress_averaged_over_directions_N_per_m": -0.1, "outer_atoms_move_out_from_slab_middle_A": {"I": -0.3}}, "measured": ["Measured on CsI (Pm-3m): electron affinity 0.1 eV.", "Measured on CsI (Pm-3m): ionisation energy 6.4 eV (photoemission threshold).", "Measured on CsI (Pm-3m): ionisation energy 6.45 eV (photoelectric threshold)."], "ground_state": {"method": "r²SCAN+rVV10", "program": "dft", "energy_above_hull_meV_per_atom": 0, "magnetic_order": "none"}, "notes_on_the_results": {"notes": ["The values leave out spin–orbit coupling, which takes the crystal's gap from 4.53 to 4.28 eV, and can move both band edges.", "Another cut of this face gives 0.32 J/m².", "The remaining notes are on the crystal's structure and ground state.", "Only estimates put some other structures of this formula higher, so one may still be lower. They rest partly on stored DFT results in the DFT code's r²SCAN, shifted by a fit to the scale of the DFT code's r²SCAN+rVV10, and partly on a structure that a learned potential relaxed, and DFT didn't."]}, "run_times": {"this_property": ["The learned potential PET-OMat, first guess at the structure, which DFT may not use (2 atoms): 11 s on 4 vCPUs (Intel Xeon).", "The learned potential PET-OMat, screening and relaxations of candidate slabs, 3 runs (at most 128 atoms): from 12 s (1 face) to 37 s (8 faces) on 16 vCPUs, summing to 63 s.", "r²SCAN+rVV10 relaxation in a fixed cell, 3 runs (cell with vacuum): from 23 s (10 atoms, 12 k-points, 3 steps) to 31 s (12 atoms, 9 k-points, 4 steps) on 4 vCPUs (AMD EPYC), summing to 85 s.", "r²SCAN+rVV10 relaxation in a fixed cell, 7 runs (cell with vacuum): from 9 s (14 atoms, 12 k-points, 2 steps) to 35 s (20 atoms, 9 k-points, 4 steps) on 16 vCPUs, summing to 2.4 min.", "r²SCAN+rVV10 single point, 16 runs: from 6 s (2 atoms, 160 k-points) to 39 s (20 atoms, 16 k-points, cell with vacuum) on 4 vCPUs, summing to 5.3 min.", "r²SCAN+rVV10 single point, 3 runs (cell with vacuum): from 14 s (22 atoms, 12 k-points) to 30 s (44 atoms, 6 k-points) on 16 vCPUs (AMD EPYC), summing to 65 s.", "r²SCAN+rVV10 single point with band energies, 5 runs (cell with vacuum): from 12 s (14 atoms, 20 k-points, bands at 22 k-points) to 91 s (44 atoms, 6 k-points, bands at 17 k-points) on 16 vCPUs (AMD EPYC), summing to 2.7 min.", "r²SCAN+rVV10 single point with band energies, 2 runs (2 atoms, bands at 1 k-point): 4 s (54 k-points) and 4 s (5×5×5 k-mesh) on 4 vCPUs (Intel Xeon).", "HSE06 single point with band energies (2 atoms, 54 k-points, bands at 1 k-point): 6 s on 16 vCPUs (AMD EPYC).", "HSE06 single point, 5 runs (cell with vacuum): from 12 s (10 atoms, 6 k-points) to 40 s (32 atoms, 2 k-points) on 16 vCPUs (AMD EPYC), summing to 1.7 min.", "Together these used 2.9 vCPU-hours.", "These runs were for 5 cuts of its faces together."]}}